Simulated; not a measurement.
{"fragment": "Si(CH3)3(OC(CH3)(CHC(CH3)(O)))", "formula": "SiC8H16O2", "face": "Ni(111)", "about": "Part of a network of reactions for the thermal atomic layer deposition of Ni on itself. The slab was cut from the crystal at rev-vdW-DF2's lattice (a = 3.497 Å), and is 6.1 Å thick, with its lowest 50% of atoms held. It's a magnet in rev-vdW-DF2, with up to 0.7 μB on an atom, and the learned potentials that proposed its structures take no spin. In rev-vdW-DF2's tests of this slab with Cl, CO and an adatom, a finer k-mesh than the energies' moved an energy of adsorption by up to 0.01 eV (0.8%), a wider cell (where the site was the same) by 0.007 eV (0.4%), and more held layers by 0.01 eV (0.6%), where the percentages are of those energies' mean size. r²SCAN+rVV10 makes the clean slab a stronger magnet than rev-vdW-DF2 does (0.81 μB an atom against 0.65), and can stand apart on it: counted from CH₄ and H₂, it puts a C atom 0.48 eV higher, against at most 0.13 on the pure metals without spin.", "method": "Plane-wave PAW DFT. rev-vdW-DF2 made the structures and vibrations, from starts that learned potentials proposed, and r²SCAN+rVV10, optB88-vdW and RPBE are single points on those structures. optB88-vdW is close kin to rev-vdW-DF2, so their agreement shows little, and RPBE has no dispersion, so it binds large fragments too weakly. A star marks what is adsorbed. Each fragment is alone in its cell on a clean face, where a film that grows is crowded and rough. Energies are electronic, with no zero-point energy unless they say so. The slab is Ni100, with its lowest 50 atoms held, in a cell of 1.32 nm² by 25 Å, with a dipole correction. Its k-mesh is 2×2 shifted for structures and 2×2 shifted for energies, which are extrapolated from a Gaussian smearing of 0.2 eV. Each energy had a search for lower electronic states. rev-vdW-DF2's also tested for a magnet, and the other methods have spin only where it found one. Free molecules and solids were relaxed in rev-vdW-DF2 too, in cells and meshes of their own, and each method has one cutoff for them and the slab. Atoms count as bonded within 1.22 times the sum of their covalent radii plus 0.1 Å, and hollows of different stacking aren't told apart. Wavenumbers are with the slab held still, so by the reduced mass the stretch of a bond to one of its atoms is too low, by up to about half where that atom is much the lighter.", "search": "The learned potential PET-MAD relaxed 112 starts, which were made by bringing the free molecule down onto the face, so a form that lies behind a barrier isn't among them. It then tried 96 changes to the lowest. Another learned potential relaxed 144 more starts. DFT relaxed 4 of the proposed structures.", "known_errors": ["Against 9 binding energies of H, O and small molecules on Ru, Rh and Ir, derived from measurements, the mean absolute error was 0.33 eV (29% of the mean size) in rev-vdW-DF2, 0.49 (43%) in r²SCAN+rVV10, 0.33 (29%) in optB88-vdW and 0.29 (25%) in RPBE. In rev-vdW-DF2, all of them were too strong. RPBE's error is mostly that of NH₃ and two alkanes, which it binds too weakly or not at all. In rev-vdW-DF2, 7 differences between them of over 0.2 eV (0.61 on average) were 25% off, and 100% had the right sign. So rev-vdW-DF2 missed our pass mark (0.2 eV and 25%, with differences under 50% off and 85% right in sign). Trends between faces are barely tested. No measured case had a halogen, a precursor or a large ligand, or was on Mo or a compound.", "A random 75 early fragments were searched again, about three times as hard and from another seed. In rev-vdW-DF2 that found a state over 0.1 eV lower (3% of a mean formation energy) in 6 of them, by at most 0.8 eV. The larger ones among them had had about 50 to 65 starts on PET-MAD, where later ones have 112."], "first_starts_that_became_something_else_on_PET-MAD": {"cyclo[C(CH3)CHC(CH3)OSi(CH3)3O]*": 5}, "adsorption_energy_eV": {"reaction": "Si(CH3)3(OC(CH3)(CHC(CH3)(O)))(g) → Si(CH3)3(OC(CH3)(CHC(CH3)(O)))*", "rev-vdW-DF2": -1.93, "r²SCAN+rVV10": -2.49, "optB88-vdW": -2.0, "RPBE": 0.66, "range": "3.15 eV, 178% of their mean size (0.56 eV without RPBE)", "signs": "differ, but only by RPBE's"}, "formation_energy_eV": {"reaction": "8 CH4(g) + 2 H2O(g) + SiH4(g) → Si(CH3)3(OC(CH3)(CHC(CH3)(O)))* + 12 H2(g)", "rev-vdW-DF2": 3.77, "r²SCAN+rVV10": 3.95, "optB88-vdW": 3.53, "RPBE": 7.73, "range": "4.20 eV, 89% of their mean size (0.42 eV without RPBE)", "signs": "agree"}, "desorption": {"about": "Whole, by detailed balance with an ideal gas, assuming that every collision sticks with no barrier, on 15 sites a nm². It may react sooner. The adsorbate's atoms vibrate harmonically on a rigid slab, with imaginary modes and those under 50 cm⁻¹ raised to that, which understates the entropy of what is loosely bound.", "°C": [200, 300, 400], "rev-vdW-DF2_zero_point_change_on_adsorbing_eV": -0.02, "free_energy_of_adsorption_at_10_Pa_eV": {"rev-vdW-DF2": [-0.32, 0.03, 0.36], "r²SCAN+rVV10": [-0.87, -0.53, -0.19], "optB88-vdW": [-0.38, -0.04, 0.3]}, "log10_rate_constant_per_s": {"rev-vdW-DF2": [0.4, 4.0, 6.4], "r²SCAN+rVV10": [-5.5, -0.9, 2.3], "optB88-vdW": [-0.3, 3.4, 5.9], "range": [5.9, 4.9, 4.1]}, "unbound_at_this_structure_or_too_weakly_bound_for_a_rate_in": ["RPBE"]}, "in_rev-vdW-DF2": {"bonded": "C to 1 Ni (×2); O to 2 Ni; C to 2 Ni; O to 1 Ni", "bonds_to_the_slab_Å": {"C5–Ni(s)": [2.01], "O6–Ni(s)": [2.01, 2.05], "C7–Ni(s)": [2.16, 2.33], "C9–Ni(s)": [1.96], "O14–Ni(s)": [2.17]}, "own_bonds_Å": {"C1–C5": 1.51, "C5–O6": 1.35, "C5–C7": 1.46, "C7–C9": 1.46, "C9–C10": 1.51, "C9–O14": 1.41, "O14–Si15": 1.73, "Si15–C16": 1.86, "Si15–C20": 1.87, "Si15–C24": 1.87}, "bader_charge_e": -0.57, "bader_charges_e": {"C1": 0.02, "C5": 0.51, "O6": -1.04, "C7": -0.13, "C9": 0.4, "C10": 0.02, "O14": -1.31, "Si15": 2.88, "C16": -0.76, "C20": -0.74, "C24": -0.72}, "work_function_eV": {"clean": 5.34, "with_it": 4.05}, "d_band_centre_of_the_bonded_atoms_when_clean_eV": -1.46, "moment_of_the_cell_μB": {"clean": 64.57, "with_it": 63.27}, "largest_move_of_a_slab_atom_Å": 0.13, "wavenumbers_cm-1": "44 50 63 82 113 123 126 139 149 155 173 185 202 208 210 224 234 247 267 272 287 297 360 380 444 483 548 575 615 639 667 676 680 745 749 800 824 832 841 843 882 936 982 993 1005 1068 1158 1202 1234 1237 1243 1248 1343 1350 1375 1386 1386 1399 1401 1405 1408 1411 1416 1421 1423 2896 2904 2907 2931 2944 2952 2973 2975 2994 2996 2999 3011 3012 3021 3022 3030", "poses_and_their_eV_above_it_on_the_structures_mesh": [["C to 1 Ni (×2); O to 2 Ni; C to 2 Ni; O to 1 Ni", 0.0], ["C to 1 Ni (×2); O to 2 Ni; C to 2 Ni; O to 1 Ni", 0.1]], "structure_Å": "C1 0.00 0.00 2.91; H2 -0.97 0.41 2.59; H3 -0.07 -1.10 2.95; H4 0.22 0.38 3.93; C5 1.09 0.45 1.97; O6 1.07 1.77 1.64; C7 2.35 -0.29 1.97; H8 2.24 -1.31 2.35; C9 3.72 0.19 2.03; C10 4.72 -0.65 2.78; H11 4.63 -0.48 3.87; H12 5.76 -0.39 2.48; H13 4.57 -1.72 2.58; O14 3.97 1.58 2.12; Si15 4.17 2.49 3.57; C16 3.64 4.23 3.18; H17 2.61 4.26 2.78; H18 4.30 4.72 2.45; H19 3.66 4.84 4.10; C20 5.97 2.42 4.05; H21 6.29 1.42 4.37; H22 6.59 2.72 3.19; H23 6.17 3.13 4.87; C24 3.01 1.76 4.85; H25 3.14 2.30 5.80; H26 1.97 1.91 4.53; H27 3.17 0.69 5.05; Ni(s) 0.98 -0.24 0.09; Ni(s) -0.26 1.99 0.10; Ni(s) 2.19 2.07 0.00; Ni(s) 3.47 -0.22 0.12; Ni(s) 4.68 1.98 0.11"}, "run_times": ["a search for a fragment's poses with the learned potential PET-MAD (127 atoms): 1,462 s on 16 vCPUs (Intel Xeon).", "relaxations with a learned potential, and not DFT (127 atoms): 38 s on one shared H100.", "rev-vdW-DF2 relaxation of a slab, 5 runs (100 to 127 atoms): 535 to 3,074 s each on 16 vCPUs (AMD EPYC, Intel Xeon).", "rev-vdW-DF2 single point on a slab, with a search for lower electronic states, 3 runs (100 to 127 atoms): 233 to 577 s each on 16 vCPUs (AMD EPYC, Intel Xeon).", "r²SCAN+rVV10 single point on a slab, with a search for lower electronic states, 2 runs (100 to 127 atoms): 686 to 732 s each on 16 vCPUs (AMD EPYC, Intel Xeon).", "optB88-vdW single point on a slab, with a search for lower electronic states, 2 runs (100 to 127 atoms): 446 to 526 s each on 16 vCPUs (AMD EPYC, Intel Xeon).", "RPBE single point on a slab, with a search for lower electronic states, 2 runs (100 to 127 atoms): 389 to 636 s each on 16 vCPUs (Intel Xeon).", "rev-vdW-DF2 force constants of an adsorbate by finite differences in the DFT code, 5 runs (127 atoms): 1,595 to 5,249 s each on 16 vCPUs (AMD EPYC, Intel Xeon)."]}